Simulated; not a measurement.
{"fragment": "SiH2F2", "formula": "SiH2F2", "face": "Ir(211)", "about": "Part of a network of reactions for the thermal atomic layer deposition of Ir on itself. The slab was cut from the crystal at rev-vdW-DF2's lattice (a = 3.859 Å), and is 8.5 Å thick, with its lowest 50% of atoms held. It has (111) terraces three atoms wide, between (100) steps. In rev-vdW-DF2's tests of this slab with Cl, CO and an adatom, a finer k-mesh than the energies' moved an energy of adsorption by up to 0.008 eV (0.4%), a wider cell (where the site was the same) by 0.009 eV (0.5%), and more held layers by 0.02 eV (1.2%), where the percentages are of those energies' mean size.", "method": "Plane-wave PAW DFT. rev-vdW-DF2 made the structures and vibrations, from starts that learned potentials proposed, and r²SCAN+rVV10, optB88-vdW and RPBE are single points on those structures. optB88-vdW is close kin to rev-vdW-DF2, so their agreement shows little, and RPBE has no dispersion, so it binds large fragments too weakly. A star marks what is adsorbed. Each fragment is alone in its cell on a clean face, where a film that grows is crowded and rough. Energies are electronic, with no zero-point energy unless they say so. The slab is Ir72, with its lowest 36 atoms held, in a cell of 1.09 nm² by 25 Å, with a dipole correction. Its k-mesh is 2×2 shifted for structures and 3×3 shifted for energies, which are extrapolated from a Gaussian smearing of 0.2 eV. Each energy had a search for lower electronic states. rev-vdW-DF2's also tested for a magnet, and the other methods have spin only where it found one. Free molecules and solids were relaxed in rev-vdW-DF2 too, in cells and meshes of their own, and each method has one cutoff for them and the slab. Atoms count as bonded within 1.22 times the sum of their covalent radii plus 0.1 Å, and hollows of different stacking aren't told apart. Wavenumbers are with the slab held still, so by the reduced mass the stretch of a bond to one of its atoms is too low, by up to about half where that atom is much the lighter.", "search": "The learned potential PET-MAD relaxed 112 starts, which were made by bringing the free molecule down onto the face, so a form that lies behind a barrier isn't among them. It then tried 64 changes to the lowest. Another learned potential relaxed 144 more starts. DFT relaxed 5 of the proposed structures.", "known_errors": ["Against 9 binding energies of H, O and small molecules on Ru, Rh and Ir, derived from measurements, the mean absolute error was 0.33 eV (29% of the mean size) in rev-vdW-DF2, 0.49 (43%) in r²SCAN+rVV10, 0.33 (29%) in optB88-vdW and 0.29 (25%) in RPBE. In rev-vdW-DF2, all of them were too strong. RPBE's error is mostly that of NH₃ and two alkanes, which it binds too weakly or not at all. In rev-vdW-DF2, 7 differences between them of over 0.2 eV (0.61 on average) were 25% off, and 100% had the right sign. So rev-vdW-DF2 missed our pass mark (0.2 eV and 25%, with differences under 50% off and 85% right in sign). Trends between faces are barely tested. No measured case had a halogen, a precursor or a large ligand, or was on Mo or a compound.", "A random 75 early fragments were searched again, about three times as hard and from another seed. In rev-vdW-DF2 that found a state over 0.1 eV lower (3% of a mean formation energy) in 6 of them, by at most 0.8 eV. The larger ones among them had had about 50 to 65 starts on PET-MAD, where later ones have 112."], "first_starts_that_became_something_else_on_PET-MAD": {"SiHF2* + H*": 47, "SiF2* + 2 H*": 32}, "adsorption_energy_eV": {"reaction": "SiH2F2(g) → SiH2F2*", "rev-vdW-DF2": -0.31, "r²SCAN+rVV10": -0.45, "optB88-vdW": -0.38, "RPBE": 0.17, "range": "0.62 eV, 189% of their mean size (0.14 eV without RPBE)", "signs": "differ, but only by RPBE's"}, "formation_energy_eV": {"reaction": "2 HF(g) + SiH4(g) → SiH2F2* + 2 H2(g)", "rev-vdW-DF2": -2.79, "r²SCAN+rVV10": -3.05, "optB88-vdW": -2.97, "RPBE": -2.04, "range": "1.01 eV, 37% of their mean size (0.26 eV without RPBE)", "signs": "agree"}, "desorption": {"about": "Whole, by detailed balance with an ideal gas, assuming that every collision sticks with no barrier, on 15 sites a nm². It may react sooner. The adsorbate's atoms vibrate harmonically on a rigid slab, with imaginary modes and those under 50 cm⁻¹ raised to that, which understates the entropy of what is loosely bound.", "°C": [200, 300, 400], "rev-vdW-DF2_zero_point_change_on_adsorbing_eV": 0.01, "free_energy_of_adsorption_at_10_Pa_eV": {"rev-vdW-DF2": [0.77, 0.98, 1.19], "r²SCAN+rVV10": [0.64, 0.85, 1.06], "optB88-vdW": [0.7, 0.92, 1.12]}, "log10_rate_constant_per_s": {"rev-vdW-DF2": [12.2, 12.6, 12.8], "r²SCAN+rVV10": [10.8, 11.4, 11.8], "optB88-vdW": [11.5, 12.0, 12.3], "range": [1.4, 1.2, 1.0]}, "unbound_at_this_structure_or_too_weakly_bound_for_a_rate_in": ["RPBE"]}, "in_rev-vdW-DF2": {"bonded": "no bond to the slab", "bonds_to_the_slab_Å": "none, and the nearest contact is 2.86 Å", "own_bonds_Å": {"F1–Si2": 1.61, "Si2–H3": 1.48, "Si2–H4": 1.48, "Si2–F5": 1.6}, "bader_charge_e": -0.03, "bader_charges_e": {"F1": -0.86, "Si2": 2.98, "H3": -0.65, "H4": -0.65, "F5": -0.84}, "work_function_eV": {"clean": 5.53, "with_it": 5.7}, "largest_move_of_a_slab_atom_Å": 0.01, "wavenumbers_cm-1": "22 23 41 49 56 98 306 675 706 793 847 898 911 2178 2196", "structure_Å": "F1 0.00 0.00 2.58; Si2 1.02 1.25 2.66; H3 2.31 0.84 2.03; H4 0.36 2.43 2.05; F5 1.27 1.53 4.21"}, "doubts": ["Some of these results are doubtful; see the notes after them."], "notes_on_the_results": {"doubts": ["In DFT 4 of its 5 starts didn't stay whole, and the lowest of those became SiF2* + 2 H*, so this minimum may be a high and short-lived one, whose energy is no guide to how strongly the face binds it."]}, "run_times": ["a search for a fragment's poses with the learned potential PET-MAD (77 atoms): 748 s on 16 vCPUs (Intel Xeon).", "relaxations with a learned potential, and not DFT (77 atoms): 18 s on one shared H100.", "rev-vdW-DF2 relaxation of a slab, 6 runs (72 to 77 atoms): 37 to 1,067 s each on 16 vCPUs (AMD EPYC, Intel Xeon).", "rev-vdW-DF2 single point on a slab, with a search for lower electronic states, 3 runs (72 to 77 atoms): 23 to 485 s each on 16 vCPUs (AMD EPYC).", "r²SCAN+rVV10 single point on a slab, with a search for lower electronic states, 2 runs (72 to 77 atoms): 120 to 585 s each on 16 vCPUs (AMD EPYC, Intel Xeon).", "optB88-vdW single point on a slab, with a search for lower electronic states, 2 runs (72 to 77 atoms): 48 to 65 s each on 16 vCPUs (AMD EPYC).", "RPBE single point on a slab, with a search for lower electronic states, 2 runs (72 to 77 atoms): 37 to 65 s each on 16 vCPUs (AMD EPYC, Intel Xeon).", "rev-vdW-DF2 force constants of an adsorbate by finite differences in the DFT code (77 atoms): 1,372 s on 16 vCPUs (Intel Xeon)."]}